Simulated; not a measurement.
{"formula": "MgAlSi", "space_group": "P4/nmm", "property": "Bader charges", "method": {"name": "r²SCAN, with Bader's analysis of the density", "program": "our DFT code", "known_error": "In our tests on over 100 crystals, our DFT code's and VASP's mean charges of an element differed by 0.01 e in the median, and by about 0.3 e at most, in perchlorates, where our DFT code's match a calculation with all the electrons."}, "notes": ["A Bader charge is not an oxidation state: in a salt it's usually smaller, and in an alloy it also counts how the atoms share the space.", "Our own script averages the atoms' charges, and gives any maximum of the density on a bond between two like atoms of a non-metal or metalloid to those atoms.", "Electrons between the atoms, as in an electride, count as an atom's unless the density has a maximum there."], "caution": "The crystal's structure or ground state is in some doubt; see the notes after the results.", "values": {"mean_charges_e": {"Mg": 1.55, "Al": 1.49, "Si": -3.04}, "mean_basin_volumes_Å3": {"Mg": 7.0, "Al": 9.2, "Si": 37.4}}, "structure": {"origin_choice": 2, "cell": {"a": 4.011, "c": 6.656}, "sites": [["Mg", "2c", 0.25, 0.25, 0.3503], ["Al", "2a", 0.75, 0.25, 0], ["Si", "2c", 0.25, 0.25, 0.7567]], "relaxed_in": "r²SCAN", "starting_structure": "a calculated one from the Alexandria database"}, "ground_state": {"method": "r²SCAN", "program": "our DFT code", "energy_above_hull_meV_per_atom": 104, "magnetic_order": "none"}, "notes_on_the_results": {"notes": ["The remaining notes are on the crystal's structure and ground state.", "Another structure of this formula, one from the Materials Project in space group Pnma, lies 27 meV per atom below the crystal."]}, "run_times": {"this_property": ["Our DFT code, r²SCAN single point with Bader charges (6 atoms, 810 k-points): 10 s on 4 vCPUs (AMD EPYC)."]}}